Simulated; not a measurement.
{"series": "Guests put into the same voids of amorphous Ti₄₇N₃₃O₂₀, in which only the guest changes", "guest": "Si", "host": "amorphous Ti₄₇N₃₃O₂₀", "what": "One extra Si atom, put in turn into each cell's roomiest void and the roomiest that lies 4.5 Å or more from that, and the lowest way that was found out of the place in which it comes to rest. That can be the site of a host atom, which it has pushed away. These are single hops, often uphill or with neighbours moving too, and not a path across the film.", "method": "Plane-wave PAW DFT in our DFT code, in neutral cells at the host's own lattice, with a Gaussian smearing of 0.1 eV and no vibrational terms. r²SCAN relaxed the atoms to about 0.025 eV/Å, and ran climbing-image elastic bands to 0.06, at the one k-point (¼, ¼, ¼) and without the program's default test that a top has only one unstable direction. Its energies are single points with a search for lower electronic states, on a shifted 2×2×2 mesh, with a smooth cutoff centred on 540 eV, and are extrapolated to no smearing. PBEsol and RPBE have the same structures, scaled to the host's volume in that functional, with no relaxation or search of their own, so a very low barrier can come out negative. They start from r²SCAN's state, or for a foreign guest from V to Ni afresh, with a moment on it.", "search": "The learned potential PET-MAD-S 1.6 let the guest fall, up to six times, to any lower state that it found within 2 Å or behind a barrier under 0.3 eV. It then pulled it in up to 16 directions until it rested in a well 2 Å or more away, and relaxed up to six of those paths. r²SCAN ran up to four of the lowest. From r²SCAN's start, another learned potential then made bands to up to 32 points around the guest, and r²SCAN ran up to three of the lowest. Where r²SCAN met a lower start, both searches proposed again from there, for up to six rounds in all. r²SCAN's lowest band from the last start that moves the guest 1.8 Å or more is given, with any that ends in a well preferred.", "definitions": "The solution energy is the cell's with the guest, less the host's and that of an atom of the guest's element. Where the host relaxed to a lower state once the guest was taken out, that state is the reference (host_settled_by_eV). The barrier is the path's top over its start, and the top over the element is the sum of those two. Any settling of the glass along the path counts in its top and end. An element's reference is its crystal, relaxed in each functional: diamond-type Si. A rate is (kT/h) exp(−barrier/kT), with that prefactor assumed, for a guest that is already at the start. It ignores the hop back, and so is no rate of diffusion. Neighbours lie within 0.45 Å of the sum of the two covalent radii. Charges and volumes are Bader's, and are null where the program warned of unstable basins at or beside the guest, and for Be, whose charges proved erratic. Moments are Hirshfeld's, and in a host that is otherwise no magnet a small one on the cell alone may be an artefact. atoms_near lists those within 3.6 Å of the guest, by their x, y and z from it in Å. band is at the one k-point, and gives each image's distance of the guest from its start in Å, and its energy in eV. Of the other bands, an unfinished one was usually stopped as too high, so its top is no saddle, and one to no well ends under 0.05 eV below its top. band's_warnings are the program's own codes. estimated_change_at_a_relaxed_volume_eV comes from the pressures and the bulk modulus, and isn't included in any value.", "lab_check": "This missed its check. It rests on three loose measurements of Cu's activation energy, with a mark of 25% on average. The last probably includes the energy of solution, and our mean top over the element is 58% under it. We found no value that we could use for amorphous Ta–N, Ta–Si–N, Ti–Si–N, W–N or a carbide. In 32 scored cases in metallic glasses the same barrier was on average 53% off, and too low in all. So these single hops' barriers and rates shouldn't be taken for those of long-range diffusion. No solution energy was checked.", "known_errors": "Sites differ, so in nitrides and carbides a case's mean solution energy has a standard error of about 0.24 eV (34% of its typical size), and its mean barrier one of 0.23 eV (18%). In other hosts those are 0.16 eV (26%) and 0.18 eV (16%). A missed path leaves a barrier too high, and a missed site leaves a solution energy too high and usually its barrier too low. A settling of the glass that no run exposed counts as binding, and leaves a solution energy too low. The later rounds of the search lowered the first round's top by over 0.1 eV in 161 of 791 voids. In 5% of hops the motion across the top is chiefly the host's, so the barrier of the guest's own step may differ. In 15 cases, a search twice as hard from another seed moved 90 solution energies by a mean of 0.24 eV (31% of their mean size): 22 down and 14 up by over 0.1 eV, and at worst by 2.0. It moved 88 barriers by a mean of 0.29 eV (22% of their mean size): 22 down and 24 up by over 0.1 eV, and at worst by 2.5. It moved those 15 cases' mean barriers by a mean of 0.16 eV (12% of their mean size). Going from the one k-point to the mesh moved 1309 barriers of voids and vacancies by a mean of 0.05 eV (5% of their mean size), and a 3×3×3 mesh then moved 16 voids' barriers by a mean of 0.02 eV (1% of their mean size). VASP's r²SCAN, on the same structures, differed from 23 barriers by a mean of 0.005 eV (0.5% of their mean size). The test of a top's order left 13 voids' barriers unchanged, 12 of them in metallic glasses. Three more, in trial cells of nitrides, gave no comparison, as the repeat found a lower start. No larger cell was tried.", "the_host": {"cells": "3 periodic cells with no surface, chosen from four or five for a low energy and no strong Bragg peak, though so small a cell can be partly ordered or demixed. Learned potentials quenched them from the melt (NEP89, under 1 GPa, at about 400 K/ps; PET-MAD-S 1.6 at about 700 K/ps), with springs to keep hot anions from pairing. The learned PET-MAD-S 1.6 annealed each briefly and kept whichever of 400 or more local disturbances, swaps of unlike atoms among them, lowered it, and r²SCAN relaxed it to about zero stress. Such a glass can still settle further, and a deposited film can be more porous, less pure or crystalline.", "atoms_in_a_cell": {"N": 40, "O": 24, "Ti": 56}, "in_r²SCAN_without_spin": {"density_g_cm3": 4.66, "one_cell's_rough_bulk_modulus_GPa": 180, "states_at_the_Fermi_level_per_eV_and_atom": 0.39, "mean_Bader_charges_e": {"N": -1.72, "O": -1.32, "Ti": 1.79}}}, "over_the_voids": {"solution_energy_eV": {"count": 6, "mean": {"PBEsol": 0.65}, "r²SCAN's_range": [0.72], "r²SCAN's_standard_error": 0.2, "methods'_agreement_beyond_0.05_eV": {"on_each_member's_sign": {"agree": 6, "disagree": 0}, "on_each_pair's_order": {"agree": 11, "disagree": 3}}}, "barrier_eV": {"count": 6, "mean": {"r²SCAN": 1.25, "RPBE": 1.12}, "r²SCAN's_range": [0.53, 2.15], "r²SCAN's_standard_error": 0.24, "methods'_agreement_beyond_0.05_eV": {"on_each_member's_sign": {"agree": 6, "disagree": 0}, "on_each_pair's_order": {"agree": 12, "disagree": 2}}}, "top_over_the_element_eV": {"count": 6, "mean": {"r²SCAN": 2.4, "PBEsol": 1.81, "RPBE": 2.47}, "r²SCAN's_range": [1.57], "r²SCAN's_standard_error": 0.23, "methods'_agreement_beyond_0.05_eV": {"on_each_member's_sign": {"agree": 6, "disagree": 0}, "on_each_pair's_order": {"agree": 12, "disagree": 3}}}}, "voids": [{"cell": 1, "solution_energy_eV": {"r²SCAN": 0.72, "PBEsol": 0.29, "RPBE": 0.76}, "barrier_eV": {"r²SCAN": 1.76, "PBEsol": 1.73, "RPBE": 1.62}, "top_over_the_element_eV": {"r²SCAN": 2.48, "PBEsol": 2.02, "RPBE": 2.38}, "end_over_start_eV": {"r²SCAN": 1.63, "PBEsol": 1.64, "RPBE": 1.47}, "log10_of_the_hop's_rate_per_s": {"100 °C": {"r²SCAN": -10.9, "PBEsol": -10.5, "RPBE": -9.0, "spread": 1.9}, "400 °C": {"r²SCAN": -0.1, "PBEsol": 0.2, "RPBE": 1.0, "spread": 1.1}}, "in_r²SCAN": {"start's_distance_from_the_void_Å": 1.9, "at_the_start": {"neighbours": {"N": {"count": 1, "shortest_Å": 1.74, "mean_Å": 1.74}, "O": {"count": 2, "shortest_Å": 1.64, "mean_Å": 1.7}, "Ti": {"count": 4, "shortest_Å": 2.43, "mean_Å": 2.72}}, "charge_e": 1.88, "volume_Å³": 8.8, "moment_μB": 0.0, "cell's_moment_μB": 1.6}, "host_atoms_displaced_over_1_Å_at_the_start": {}, "rise_in_the_cell's_pressure_on_insertion_GPa": 1.55, "estimated_change_at_a_relaxed_volume_eV": {"solution_energy": -0.05, "barrier": -0.04}, "at_the_top": {"neighbours": {"N": {"count": 1, "shortest_Å": 1.93, "mean_Å": 1.93}, "Ti": {"count": 6, "shortest_Å": 2.47, "mean_Å": 2.67}}, "charge_e": -0.14, "volume_Å³": 18.3, "moment_μB": 0.0, "cell's_moment_μB": 1.2}, "moving_most_across_the_top": "the guest", "at_the_end": {"neighbours": {"N": {"count": 1, "shortest_Å": 1.78, "mean_Å": 1.78}, "Ti": {"count": 6, "shortest_Å": 2.38, "mean_Å": 2.63}}, "charge_e": -0.11, "volume_Å³": 18.4, "moment_μB": 0.0, "cell's_moment_μB": 1.3}, "jump_Å": 2.84, "neighbours_left_behind": 5, "other_atoms_that_moved_over_1_Å": ["N 2.0", "O 1.2"], "band": [[0.0, 0.0], [0.1, 0.39], [0.3, 0.58], [0.8, 1.06], [1.3, 0.39], [1.4, 0.67], [1.7, 1.2], [2.1, 1.46], [2.2, 1.56], [2.4, 1.69], [2.8, 1.53]], "other_bands'_tops_eV": ["1.79", "1.91 (unfinished)", "1.92 (unfinished)", "1.98 (unfinished)", "2.46 (unfinished)"], "moved_with_spin": false, "rise_in_the_cell's_pressure_from_start_to_top_GPa": 0.52}}, {"cell": 1, "solution_energy_eV": {"PBEsol": 0.2, "RPBE": 1.38}, "barrier_eV": {"r²SCAN": 0.53, "PBEsol": 0.61, "RPBE": 0.59}, "top_over_the_element_eV": {"r²SCAN": 1.57, "PBEsol": 0.81, "RPBE": 1.97}, "end_over_start_eV": {"PBEsol": -0.3, "RPBE": -0.24}, "log10_of_the_hop's_rate_per_s": {"100 °C": {"r²SCAN": 5.8, "PBEsol": 4.7, "RPBE": 4.9, "spread": 1.1}, "400 °C": {"r²SCAN": 9.2, "PBEsol": 8.6, "RPBE": 8.7, "spread": 0.6}}, "in_r²SCAN": {"start's_distance_from_the_void_Å": 3.1, "at_the_start": {"neighbours": {"N": {"count": 1, "shortest_Å": 1.71, "mean_Å": 1.71}, "O": {"count": 1, "shortest_Å": 1.75, "mean_Å": 1.75}, "Ti": {"count": 4, "shortest_Å": 2.48, "mean_Å": 2.7}}, "charge_e": 1.06, "volume_Å³": 14.7, "moment_μB": 0.0, "cell's_moment_μB": 0.2}, "host_atoms_displaced_over_1_Å_at_the_start": {"N": 1, "O": 1, "Ti": 2}, "rise_in_the_cell's_pressure_on_insertion_GPa": -0.42, "estimated_change_at_a_relaxed_volume_eV": {"solution_energy": 0.0, "barrier": -0.01}, "at_the_top": {"neighbours": {"N": {"count": 1, "shortest_Å": 1.73, "mean_Å": 1.73}, "O": {"count": 1, "shortest_Å": 2.22, "mean_Å": 2.22}, "Ti": {"count": 4, "shortest_Å": 2.56, "mean_Å": 2.66}}, "charge_e": 0.38, "volume_Å³": 18.3, "moment_μB": 0.0, "cell's_moment_μB": 0.3}, "moving_most_across_the_top": "Ti, 3.2 Å from the guest", "at_the_end": {"neighbours": {"N": {"count": 1, "shortest_Å": 1.8, "mean_Å": 1.8}, "O": {"count": 1, "shortest_Å": 1.72, "mean_Å": 1.72}, "Ti": {"count": 7, "shortest_Å": 2.65, "mean_Å": 2.87}}, "charge_e": 0.89, "volume_Å³": 14.9, "moment_μB": 0.0}, "jump_Å": 2.26, "neighbours_left_behind": 5, "other_atoms_that_moved_over_1_Å": ["Ti 1.7"], "band": [[0.0, 0.0], [0.5, 0.53], [0.8, 0.45], [0.9, 0.41], [0.9, 0.2], [1.5, 0.14], [2.3, -0.17]], "other_bands'_tops_eV": ["0.55", "0.73", "0.95 (unfinished)"], "moved_with_spin": false, "rise_in_the_cell's_pressure_from_start_to_top_GPa": -0.23}}, {"cell": 2, "barrier_eV": {"PBEsol": 0.69, "RPBE": 0.93}, "end_over_start_eV": {"PBEsol": 0.16, "RPBE": 0.09}, "log10_of_the_hop's_rate_per_s": {"100 °C": {"r²SCAN": -2.0, "PBEsol": 3.6, "RPBE": 0.4, "spread": 5.6}, "400 °C": {"r²SCAN": 4.9, "PBEsol": 8.0, "RPBE": 6.2, "spread": 3.1}}, "in_r²SCAN": {"start's_distance_from_the_void_Å": 0.7, "at_the_start": {"neighbours": {"N": {"count": 1, "shortest_Å": 1.76, "mean_Å": 1.76}, "Ti": {"count": 5, "shortest_Å": 2.42, "mean_Å": 2.63}}, "charge_e": 0.03, "volume_Å³": 18.6, "moment_μB": 0.0}, "host_atoms_displaced_over_1_Å_at_the_start": {"O": 1}, "rise_in_the_cell's_pressure_on_insertion_GPa": 1.03, "estimated_change_at_a_relaxed_volume_eV": {"solution_energy": -0.02, "barrier": 0.01}, "at_the_top": {"neighbours": {"N": {"count": 3, "shortest_Å": 1.74, "mean_Å": 1.75}, "O": {"count": 1, "shortest_Å": 1.81, "mean_Å": 1.81}, "Ti": {"count": 6, "shortest_Å": 2.73, "mean_Å": 2.86}}, "charge_e": 2.81, "volume_Å³": 5.5, "moment_μB": 0.1, "cell's_moment_μB": 0.4, "atoms_near": "N 0.74 0.35 1.53; N -0.18 1.60 -0.65; N -1.73 -0.33 -0.07; O 1.53 -0.32 -0.90; O -0.88 -2.02 1.59; Ti 1.05 -1.93 1.62; Ti 0.80 0.94 -2.44; Ti 1.20 2.37 0.78; Ti -2.35 1.56 0.47; Ti -2.19 0.00 -2.06; Ti 1.35 -2.00 -1.91; Ti -2.68 -1.30 1.39"}, "moving_most_across_the_top": "O, 1.8 Å from the guest", "at_the_end": {"neighbours": {"N": {"count": 3, "shortest_Å": 1.71, "mean_Å": 1.71}, "O": {"count": 1, "shortest_Å": 1.67, "mean_Å": 1.67}, "Ti": {"count": 5, "shortest_Å": 2.75, "mean_Å": 2.92}}, "charge_e": 3.2, "volume_Å³": 3.0, "moment_μB": 0.0, "cell's_moment_μB": 0.7}, "jump_Å": 2.59, "neighbours_left_behind": 3, "other_atoms_that_moved_over_1_Å": ["Ti 2.3", "O 1.2"], "band": [[0.0, 0.0], [0.4, 0.4], [0.6, 0.82], [0.9, 0.77], [1.6, 0.64], [1.7, 0.38], [1.8, 0.4], [2.2, 0.41], [2.5, 1.15], [2.6, 0.49], [2.6, 0.18]], "other_bands'_tops_eV": ["1.35", "1.35 (unfinished)", "2.02 (unfinished)"], "proposed_paths_that_gave_no_band": 1, "moved_with_spin": false, "rise_in_the_cell's_pressure_from_start_to_top_GPa": -0.38}}, {"cell": 2, "end_over_start_eV": {"r²SCAN": 0.78, "PBEsol": 0.67, "RPBE": 0.61}, "log10_of_the_hop's_rate_per_s": {"100 °C": {"r²SCAN": -0.1, "PBEsol": 0.6, "RPBE": 0.6, "spread": 0.7}, "400 °C": {"r²SCAN": 5.9, "PBEsol": 6.3, "RPBE": 6.3, "spread": 0.4}}, "in_r²SCAN": {"start's_distance_from_the_void_Å": 0.7, "at_the_start": {"neighbours": {"N": {"count": 2, "shortest_Å": 1.75, "mean_Å": 1.76}, "O": {"count": 3, "shortest_Å": 1.72, "mean_Å": 1.79}, "Ti": {"count": 6, "shortest_Å": 2.55, "mean_Å": 2.9}}, "charge_e": 3.21, "volume_Å³": 3.1, "moment_μB": 0.0, "cell's_moment_μB": 0.4}, "host_atoms_displaced_over_1_Å_at_the_start": {"N": 1}, "rise_in_the_cell's_pressure_on_insertion_GPa": 0.41, "estimated_change_at_a_relaxed_volume_eV": {"solution_energy": 0.0, "barrier": 0.0}, "at_the_top": {"neighbours": {"N": {"count": 1, "shortest_Å": 1.78, "mean_Å": 1.78}, "O": {"count": 3, "shortest_Å": 1.72, "mean_Å": 1.75}, "Ti": {"count": 5, "shortest_Å": 2.72, "mean_Å": 2.85}}, "charge_e": 2.7, "volume_Å³": 6.6, "moment_μB": 0.1, "cell's_moment_μB": 0.7}, "moving_most_across_the_top": "the guest", "at_the_end": {"neighbours": {"N": {"count": 2, "shortest_Å": 1.78, "mean_Å": 1.85}, "O": {"count": 1, "shortest_Å": 1.75, "mean_Å": 1.75}, "Ti": {"count": 4, "shortest_Å": 2.41, "mean_Å": 2.54}}, "charge_e": 1.66, "volume_Å³": 10.9, "moment_μB": 0.0, "cell's_moment_μB": 0.5}, "jump_Å": 2.32, "neighbours_left_behind": 7, "other_atoms_that_moved_over_1_Å": [], "band": [[0.0, 0.0], [0.6, 0.99], [1.0, 0.67], [1.2, 0.51], [1.7, 0.53], [1.9, 0.29], [2.1, 0.98], [2.1, 0.42], [2.1, 0.26], [2.1, 0.52], [2.3, 0.78]], "band's_warnings": ["neb_end_point"], "other_bands'_tops_eV": ["0.99", "1.00", "1.41 (unfinished)"], "moved_with_spin": false, "rise_in_the_cell's_pressure_from_start_to_top_GPa": 0.08}}, {"cell": 3, "log10_of_the_hop's_rate_per_s": {"100 °C": {"r²SCAN": -0.6, "PBEsol": 2.8, "RPBE": 2.6, "spread": 3.4}, "400 °C": {"r²SCAN": 5.7, "PBEsol": 7.6, "RPBE": 7.5, "spread": 1.9}}, "in_r²SCAN": {"start's_distance_from_the_void_Å": 1.3, "at_the_start": {"neighbours": {"O": {"count": 4, "shortest_Å": 1.61, "mean_Å": 1.63}, "Ti": {"count": 3, "shortest_Å": 2.74, "mean_Å": 2.83}}, "charge_e": 3.29, "volume_Å³": 2.8, "moment_μB": 0.0, "cell's_moment_μB": 0.9}, "host_atoms_displaced_over_1_Å_at_the_start": {}, "rise_in_the_cell's_pressure_on_insertion_GPa": 2.4, "estimated_change_at_a_relaxed_volume_eV": {"solution_energy": -0.12, "barrier": 0.0}, "at_the_top": {"neighbours": {"O": {"count": 4, "shortest_Å": 1.67, "mean_Å": 1.69}, "Ti": {"count": 4, "shortest_Å": 2.6, "mean_Å": 2.8}}, "charge_e": 2.97, "volume_Å³": 4.4, "moment_μB": 0.0, "cell's_moment_μB": 0.2}, "moving_most_across_the_top": "O, 1.7 Å from the guest", "at_the_end": {"neighbours": {"N": {"count": 1, "shortest_Å": 1.78, "mean_Å": 1.78}, "O": {"count": 3, "shortest_Å": 1.75, "mean_Å": 1.77}, "Ti": {"count": 7, "shortest_Å": 2.55, "mean_Å": 2.81}}, "charge_e": 2.27, "volume_Å³": 6.7, "moment_μB": 0.0, "cell's_moment_μB": 0.8}, "jump_Å": 2.03, "neighbours_left_behind": 3, "other_atoms_that_moved_over_1_Å": [], "band": [[0.0, 0.0], [0.3, 0.64], [0.6, 0.49], [0.6, 0.47], [0.9, 0.53], [0.9, 0.61], [1.0, 0.75], [1.4, 0.91], [1.7, 0.87], [2.0, 0.48]], "other_bands'_tops_eV": ["1.58", "1.64", "1.65", "1.58 (unfinished)", "1.64 (unfinished)", "1.85 (unfinished)"], "moved_with_spin": false, "rise_in_the_cell's_pressure_from_start_to_top_GPa": -0.02}}, {"cell": 3, "solution_energy_eV": {"r²SCAN": 0.74, "PBEsol": 0.27, "RPBE": 1.02}, "barrier_eV": {"r²SCAN": 2.15, "PBEsol": 2.23, "RPBE": 1.94}, "top_over_the_element_eV": {"r²SCAN": 2.89, "PBEsol": 2.51, "RPBE": 2.96}, "end_over_start_eV": {"r²SCAN": 0.82, "PBEsol": 0.64, "RPBE": 0.78}, "log10_of_the_hop's_rate_per_s": {"100 °C": {"r²SCAN": -16.1, "PBEsol": -17.3, "RPBE": -13.3, "spread": 4.0}, "400 °C": {"r²SCAN": -2.9, "PBEsol": -3.6, "RPBE": -1.4, "spread": 2.2}}, "in_r²SCAN": {"start's_distance_from_the_void_Å": 0.6, "at_the_start": {"neighbours": {"N": {"count": 3, "shortest_Å": 1.78, "mean_Å": 1.96}, "Ti": {"count": 8, "shortest_Å": 2.46, "mean_Å": 2.73}}, "charge_e": 0.84, "volume_Å³": 13.2, "moment_μB": 0.0, "cell's_moment_μB": 0.0, "atoms_near": "N 1.05 -1.43 0.07; N -0.64 -0.65 -1.62; N 0.99 0.48 1.96; Ti 2.43 0.35 -0.03; Ti -1.24 0.49 2.20; Ti -2.52 -0.28 -0.55; Ti -0.92 1.21 -2.29; Ti -0.65 -2.61 -0.75; Ti 0.92 2.40 1.24; O -2.11 1.79 -0.76; Ti 0.96 -1.52 2.28; Ti 1.42 -1.26 -2.24; O -1.10 -1.56 2.60; O -2.50 -2.05 0.23; N -3.05 0.30 1.35; N -1.13 2.46 2.07; O 0.26 2.79 -1.96; N 2.86 0.31 -1.93; N 2.59 2.40 0.01"}, "host_atoms_displaced_over_1_Å_at_the_start": {}, "rise_in_the_cell's_pressure_on_insertion_GPa": 0.3, "estimated_change_at_a_relaxed_volume_eV": {"solution_energy": 0.0, "barrier": -0.02}, "at_the_top": {"neighbours": {"N": {"count": 1, "shortest_Å": 2.18, "mean_Å": 2.18}, "O": {"count": 1, "shortest_Å": 1.76, "mean_Å": 1.76}, "Ti": {"count": 5, "shortest_Å": 2.39, "mean_Å": 2.62}}, "charge_e": 0.56, "volume_Å³": 14.2, "moment_μB": 0.0, "cell's_moment_μB": 0.2, "atoms_near": "O -0.10 1.45 -0.99; N -1.13 -1.79 -0.51; Ti -1.49 -0.19 -1.86; Ti 2.00 -0.91 1.09; O -2.45 0.64 0.08; Ti 0.53 1.25 2.26; Ti 0.95 -2.16 -1.20; N 2.25 1.24 1.02; N 0.79 -2.60 0.99; N 2.63 -0.81 -0.93; Ti -1.62 2.47 0.17; N 0.71 -0.70 2.93; N -0.04 2.99 1.24; Ti -2.93 -1.40 0.32; Ti 1.50 3.04 -0.11; Ti 0.47 2.12 -2.84"}, "moving_most_across_the_top": "the guest", "at_the_end": {"neighbours": {"N": {"count": 1, "shortest_Å": 1.69, "mean_Å": 1.69}, "O": {"count": 2, "shortest_Å": 1.65, "mean_Å": 1.67}, "Ti": {"count": 7, "shortest_Å": 2.46, "mean_Å": 2.83}}, "charge_e": 2.04, "volume_Å³": 7.5, "moment_μB": 0.0, "cell's_moment_μB": 0.7}, "jump_Å": 3.25, "neighbours_left_behind": 8, "other_atoms_that_moved_over_1_Å": [], "band": [[0.0, 0.0], [0.2, 0.44], [1.1, 1.81], [1.5, 2.09], [1.8, 1.88], [2.5, 1.37], [2.9, 0.87], [2.9, 0.88], [3.1, 0.88], [3.2, 0.93], [3.2, 0.81]], "band's_warnings": ["neb_end_point"], "other_bands'_tops_eV": ["2.09", "2.39", "2.67 (unfinished)", "2.95 (unfinished)", "3.14 (unfinished)"], "moved_with_spin": false, "rise_in_the_cell's_pressure_from_start_to_top_GPa": 0.74}}], "run_times": ["a search for paths on the learned potential PET-MAD-S 1.6 (121 atoms): 9,135 s on 16 vCPUs (AMD EPYC).", "r²SCAN relaxations and elastic bands in our DFT code, for a guest in a void, 13 runs (121 atoms): 534 to 3,816 s each on 16 vCPUs (AMD EPYC, AMD EPYC 9755, Intel Xeon, Intel Xeon 6975P-C).", "searches for saddles and their ends with a learned potential, and not DFT, 7 runs (121 atoms): 117 to 245 s each on one shared H100.", "searches for lower electronic states, and single points in r²SCAN, PBEsol and RPBE, in our DFT code, 6 runs (120 to 121 atoms): 3,058 to 17,076 s each on 16 vCPUs (AMD EPYC, AMD EPYC 9755, Intel Xeon).", "a search for paths on the learned potential PET-MAD-S 1.6 (121 atoms): 3,622 s on 4 vCPUs (AMD EPYC).", "r²SCAN relaxations and elastic bands in our DFT code, for a guest in a void (121 atoms): 90 s on one H100.", "searches for lower electronic states, and single points in r²SCAN, PBEsol and RPBE, in our DFT code (121 atoms): 196 s on one H100.", "r²SCAN relaxation of an element's crystal in our DFT code (2 atoms): 8 s on 8 vCPUs (AMD EPYC).", "PBEsol relaxation of an element's crystal in our DFT code (2 atoms): 13 s on 8 vCPUs (AMD EPYC).", "RPBE relaxation of an element's crystal in our DFT code (2 atoms): 13 s on 8 vCPUs (AMD EPYC).", "searches for lower electronic states, and single points in r²SCAN, PBEsol and RPBE, in our DFT code, 3 runs (120 atoms): 40 to 101 s each on one H200."]}